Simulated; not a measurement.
{"formula": "CeO2", "space_group": "Fm-3m", "property": "the gap, split-off energies, and Rashba and valley splittings of an insulator", "method": {"name": "a study of the band edges with spin–orbit coupling, starting from the crystal as relaxed in r²SCAN", "program": "dft", "settings": {"functional": "r2SCAN"}, "run_in": "r²SCAN with spin–orbit coupling", "as_run": ["The DFT code calculated the crystal again in r²SCAN with spin–orbit coupling, self-consistently and with no atom moved."], "in_general": "The DFT code finds the band edges self-consistently with spin–orbit coupling, on the ground state's structure. A Rashba or other linear coefficient is half the slope at which the spins' branches part, from where time reversal joins them. In r²SCAN, split-off energies lie typically 5% under the measurements in Carrier and Wei (arXiv:cond-mat/0403409). One giant Rashba splitting matches Sakano's photoemission (arXiv:1205.3005). The gaps are too narrow. The DFT code gives the levels and spins. Our own scripts take their differences and slopes, and take the crystal field out of a split-off energy by Hopfield's model."}, "notes": ["The DFT code calculated the crystal again in r²SCAN with spin–orbit coupling, self-consistently and with no atom moved.", "The crystal has an inversion, which with time reversal keeps every level twofold, so no band's spins are split."], "values": {"band_gap_with_spin–orbit_coupling_in_r²SCAN_in_eV": 2.12, "split-off_energy_of_the_valence_edge_in_r²SCAN_in_eV": null, "spin_splitting_at_the_valence_edge_in_r²SCAN_in_meV": 0, "linear_coefficient_of_the_valence_edge's_spin_splitting_in_r²SCAN_in_eV_Å": 0, "share_of_Rashba's_pattern_in_the_valence_edge's_spins_in_r²SCAN_in_%": 0, "share_of_the_valence_edge's_spins_on_one_axis_in_r²SCAN_in_%": null, "overall_share_of_the_valence_edge's_spins_on_one_axis_in_r²SCAN_in_%": null, "split-off_energy_of_the_conduction_edge_in_r²SCAN_in_eV": null, "spin_splitting_at_the_conduction_edge_in_r²SCAN_in_meV": 0, "linear_coefficient_of_the_conduction_edge's_spin_splitting_in_r²SCAN_in_eV_Å": 0, "share_of_Rashba's_pattern_in_the_conduction_edge's_spins_in_r²SCAN_in_%": 0, "share_of_the_conduction_edge's_spins_on_one_axis_in_r²SCAN_in_%": null, "overall_share_of_the_conduction_edge's_spins_on_one_axis_in_r²SCAN_in_%": null, "valley_splitting_of_the_valence_edge_in_r²SCAN_in_meV": 0}, "structure": {"cell": {"a": 5.438}, "sites": [["Ce", "4a", 0, 0, 0], ["O", "8c", 0.25, 0.25, 0.25]], "relaxed_in": "r²SCAN", "starting_structure": "a measured one from the Crystallography Open Database"}, "notes_on_the_results": {"notes": ["Band gap with the coupling: 2.12 eV, indirect, from a point near k = (0.53, 0.53, 0) to L, against 2.20 eV without it. Here k is in the reciprocal axes of the conventional cell.", "Without the coupling, neither edge is a threefold level that lies clear of the other bands, so no split-off energy is given."]}, "run_times": {"this_calculation": ["r²SCAN+SOC single point with band energies (3 atoms, 6×6×6 k-mesh, with a search for the band edges over many further k-points): 21 s on 4 vCPUs (Intel Xeon)."]}}